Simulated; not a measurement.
{"formula": "Na2CaV4O12", "space_group": "P4/nbm", "property": "lattice thermal conductivity", "of": {"temperature_K": 600}, "method": {"name": "the phonons' Boltzmann equation with three-phonon, four-phonon and isotope scattering, and wave-like tunnelling between branches, on forces from r²SCAN", "program": "The DFT code, phono3py 4.13 and FourPhonon 1.3, with our own scripts for the force constants", "known_error": "In our tests near 300 K, some in PBEsol, crystals that were too anharmonic for this method or had imaginary modes came out at 0.3 to 4 times the measured value."}, "notes": ["The crystal is taken as perfectly ordered, and any mixing of its elements on one kind of site, as in a solid solution, would usually lower the conductivity, and greatly if their masses differ widely.", "An element's sites are numbered in the order in which the structure lists them.", "Wavevectors q are in the reciprocal axes of the conventional cell.", "The remaining notes are on the crystal's structure and ground state.", "In a chromate or an alkali metal's vanadate, the gap in r²SCAN can be too wide, as four were by 15 to 23% in our tests."], "caution": "Some of these results are doubtful; see the notes after them.", "values": {"conductivity_W_per_m_K": null}, "structure": {"origin_choice": 2, "cell": {"a": 10.351, "c": 4.943}, "sites": [["Na", "4e", 0, 0, 0], ["Ca", "2a", 0.25, 0.25, 0], ["V", "8l", 0.527, 0.25, 0.5], ["O", "8m", 0.1291, 0.8709, 0.3502], ["O", "16n", 0.0604, 0.1834, 0.2594]], "relaxed_in": "r²SCAN", "starting_structure": "a calculated one from the Materials Project"}, "ground_state": {"method": "r²SCAN", "program": "dft", "energy_above_hull_meV_per_atom": 0, "magnetic_order": "none"}, "notes_on_the_results": {"notes": ["The conductivity isn't settled, since at 600 K the calculated widths of its phonons are on average 8.8% of their frequencies, and we trust this perturbation theory only up to 8%. Without four-phonon scattering, whose calculated rates are unsure once they are so high, the mean width would be 4.7%. The fitted force constants give no imaginary phonon.", "The solution itself came to 1.40 W/(m K), as a mean over directions. That and the figures below may be far off, and count as no values. In our tests, crystals that were too anharmonic mostly came out at 0.4 to 0.9 times their measured conductivities, but CuI at 4 times. The force constants were fitted to the forces in 38 randomly displaced supercells, with Born charges found by perturbation theory with r²SCAN.", "By direction, the solution came to 1.47 W/(m K) in the plane of a and b, and 1.25 along c.", "The heat capacity is 2.69 MJ/(m³ K). In displacements as large as classical thermal motion's, the cubic forces are 21% of the harmonic ones. The strongest bonds set that figure, which says little of a loosely held atom. Over all the modes, most of which carry little heat, the phonons' widths are on average 8.8% of their frequencies, and would be 4.7% without four-phonon scattering. Four-phonon collisions make 26% of the scattering of those that carry the heat.", "Half of the heat is carried by phonons below 64 cm⁻¹, and nine tenths below 348, in a spectrum that reaches 1026 and whose widest gap runs from 390 to 512. Half is carried by free paths of over 5.3 nm, in modes that hold 1.1% of the heat capacity. Half is carried by phonons that are faster than 2.7 km/s, and half by those that live longer than 1.8 ps. These medians follow whichever modes still carry the heat, so more scattering can raise them.", "By frequency, in steps of 100 cm⁻¹ from zero, the shares of the heat are 73, 10, 6, 3, 0, 0, 0, 1 and 5%, with 3% above 900. By branch, counted from the lowest at each wavevector, the first 6 carry 18, 19, 10, 13, 5 and 3%, and the other 108 together 32%.", "These are the 8 modes with the largest shares of the heat on this mesh of 81 wavevectors, each with its number of equivalent wavevectors, its frequency, speed and lifetime, and their joint share: branch 4 at q = (1/3, 0, 0), ×4, 58 cm⁻¹, 5.0 km/s, 2.4 ps, 7.2%; branch 1 at q = (1/3, 0, 1/9), ×8, 38 cm⁻¹, 2.7 km/s, 4.2 ps, 5.5%; branch 2 at q = (1/3, 0, 1/9), ×8, 41 cm⁻¹, 3.1 km/s, 3.1 ps, 5.5%; branch 3 at q = (0, 0, 1/9), ×2, 37 cm⁻¹, 4.6 km/s, 7.0 ps, 5.0%; branch 2 at q = (1/3, 1/3, 1/9), ×8, 51 cm⁻¹, 3.0 km/s, 3.0 ps, 4.3%; branch 4 at q = (1/3, 0, 1/9), ×8, 66 cm⁻¹, 3.8 km/s, 1.5 ps, 3.8%; branch 2 at q = (1/3, 0, 0), ×4, 33 cm⁻¹, 3.1 km/s, 2.6 ps, 2.8%; branch 7 at q = (1/3, 1/3, 1/9), ×8, 87 cm⁻¹, 3.9 km/s, 1.1 ps, 2.6%. The modes nearest Γ also stand for the longer waves that the mesh misses, so their shares, and those of the lowest frequencies, depend on the mesh. The four-phonon rates are sampled at random, so the lifetime and share of a mode that is scattered mostly that way can be far off.", "It would be 24% higher without four-phonon scattering, 1% higher with one isotope of each element, and the same by relaxation times. Tunnelling between modes gives 48% of it, or 0.67 W/(m K), which is left out of the shares of the heat above. Our own correction for the longest sound waves, which phono3py's mesh samples poorly, gives 9% of the conductivity. In grains of 100 nm, whose walls scatter every phonon, it is 1.34 W/(m K), or 96% as much. That includes 0.67 W/(m K) of tunnelling, which was calculated again with the walls' scattering added to the modes' widths. Of the heat in those grains, tunnelling aside, half is carried below 66 cm⁻¹ and nine tenths below 362, and the lowest three branches carry 46%. With tunnelling, the conductivity within such a grain is 1.42 W/(m K) along a, 1.42 along b and 1.19 along c. Tunnelling isn't calculated again for the mean values without four-phonon scattering and with one isotope of each element, but is held at 0.67 W/(m K).", "By the fitted force constants, the lowest optical mode at Γ is 51 cm⁻¹, with 68% of its kinetic energy on O (62% on O2) and 24% on V; and the lowest mode of the waves that double the cell, at X, is 44 cm⁻¹, with 46% of its kinetic energy on O (33% on O2 and 13% on O1) and 38% on V. A mode can be low because its atoms are heavy, so these shares needn't show which atom is held most loosely.", "At 600 K its phonons are strongly damped. Heat then also shifts their frequencies, which is left out, and can change the value by a third or more.", "A separate calculation of its harmonic spectrum, by frozen waves, found no imaginary mode at its own wavevectors."]}, "run_times": {"this_property": ["Drawing of randomly displaced supercells: 2 s on 4 vCPUs (Intel Xeon).", "r²SCAN single point, 42 runs: from 11 s (114 atoms, 4 k-points) to 50 s (190 atoms, 4 k-points) on 16 vCPUs (AMD EPYC), summing to 19 min.", "r²SCAN DFPT permittivity and Born charges with their ground state (38 atoms, 24 k-points, further k-points of its own for the field's response): 23 s on 16 vCPUs (AMD EPYC).", "phono3py and FourPhonon, phonon Boltzmann transport with three-phonon scattering and randomly sampled four-phonon processes, after a fit of force constants to given forces (38 atoms, 81 three-phonon q-points): 3.4 min on 16 vCPUs (AMD EPYC).", "Together these used 6.0 vCPU-hours."]}}